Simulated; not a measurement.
{"formula": "Na2TlInCl6", "space_group": "R3", "property": "spin–orbit splittings at the band edges", "method": {"name": "r²SCAN with spin–orbit coupling", "program": "dft", "known_error": "In our tests on 11 semiconductors with no atom heavier than tellurium, r²SCAN's split-off energies were typically 5% under the measured ones (in Carrier and Wei, arXiv:cond-mat/0403409), while its gaps are usually too narrow, and its spin splittings have had only one test against measurement (Sakano et al., arXiv:1205.3005)."}, "notes": ["The bands, and so the gap, were made self-consistent with spin–orbit coupling, with no atom moved.", "Coordinates of k are in the reciprocal axes of the conventional cell.", "The remaining notes are on the crystal's structure and ground state.", "Without spin–orbit coupling, the gap in r²SCAN+rVV10 of a halide of Tl or Pb is typically about 10% too narrow."], "values": {"r²SCAN_gap_without_the_coupling_eV": 3.73, "r²SCAN_gap_with_the_coupling_eV": 3.67, "valence_top_at": "near k = (0, 0.28, 1.39)", "conduction_bottom_at": "near k = (0.44, 0, 0.44)", "valence_spin_splitting_meV": 4, "conduction_spin_splitting_meV": 28, "conduction_spin_splitting_coefficient_α_eV_Å": 0.24}, "structure": {"cell": {"a": 6.964, "c": 19.107}, "sites": [["Na", "3a", 0, 0, 0], ["Na", "3a", 0, 0, 0.4795], ["Tl", "3a", 0, 0, 0.1954], ["In", "3a", 0, 0, 0.6717], ["Cl", "9b", -0.0008, 0.3052, 0.7428], ["Cl", "9b", 0.0243, 0.6095, 0.2544]], "relaxed_in": "r²SCAN+rVV10", "starting_structure": "a calculated one from the Alexandria database"}, "ground_state": {"method": "r²SCAN+rVV10", "program": "dft", "energy_above_hull_meV_per_atom": 33, "magnetic_order": "none"}, "notes_on_the_results": {"notes": ["Without the coupling, neither edge is a threefold level that lies clear of the other bands, so no split-off energy is given.", "Spins at the valence edge: the band's two branches lie 4.5 meV apart. The edge is a valley away from the k-points at which time reversal makes them meet, so it has no linear coefficient.", "Spins at the conduction edge: the band's two branches lie 28 meV apart. The edge lies 0.061 Å⁻¹ from the zone-boundary point k = (0.5, 0, 0.5), where time reversal makes them meet, and 7.2 meV lower than the band there. Near that point they part by 2αk, with a linear coefficient α of 0.24 eV Å roughly along [3 1 1] and next to nothing across it. The spins keep mostly to one axis, roughly along [2 3 0]. Their component along it makes up 98% of their squared length, with each direction of k weighted by its splitting squared. The points that are equivalent to it, or nearly, have other axes, and over them all the share is 47%. Rashba's pattern makes up 37% of the spins' squared length, with the same weights."]}, "run_times": {"this_property": ["r²SCAN single point, 2 runs (10 atoms): 11 s (50 k-points) and 18 s (162 k-points) on 4 vCPUs (Intel Xeon).", "r²SCAN single point with band energies, 3 runs (10 atoms, 50 k-points): from 13 s (bands at 25 k-points) to 20 s (bands at 15 k-points) on 4 vCPUs (Intel Xeon), summing to 48 s.", "r²SCAN+SOC single point with band energies (10 atoms, 50 k-points, with a search for the band edges over many further k-points): 48 s on 16 vCPUs (Intel Xeon).", "Together these used 18 vCPU-minutes."]}}